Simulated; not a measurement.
{"formula": "C13H10CdFNO5", "space_group": "P-1", "property": "band gap under pressure", "method": {"name": "r²SCAN+rVV10, from cells of slightly less and more volume with the shape and atoms relaxed, at 0 K", "program": "dft", "known_error": "In our tests of r²SCAN on nine mostly stiff crystals without moments, the gap's dE/d ln V was on average 1.0 eV from the measured one and its dE/dP 7 meV per GPa, though a soft crystal's error per GPa can be many times that."}, "notes": ["Its molecules, chains or layers are only weakly bound to one another, so the modulus, and any slope per GPa, is rough.", "The remaining notes are on the crystal's structure and ground state.", "The gap in r²SCAN+rVV10 is typically 20 to 30% too narrow, by our tests."], "structure": {"cell": {"a": 7.844, "b": 8.059, "c": 10.848, "alpha": 84.07, "beta": 72.27, "gamma": 75.67}, "sites": [["N", "2i", 0.1229, 0.1082, 0.123], ["H", "2i", 0.036, 0.7614, 0.3088], ["H", "2i", 0.0524, 0.7191, 0.9623], ["H", "2i", 0.0598, 0.6067, 0.6696], ["H", "2i", 0.0748, 0.5122, 0.1356], ["H", "2i", 0.102, 0.8285, 0.4942], ["H", "2i", 0.2652, 0.1329, 0.7415], ["H", "2i", 0.2612, 0.5701, 0.0816], ["H", "2i", 0.282, 0.922, 0.2132], ["H", "2i", 0.4041, 0.9112, 0.4075], ["H", "2i", 0.3845, 0.4464, 0.3238], ["Cd", "2i", 0.3535, 0.2352, 0.0087], ["C", "2i", 0.0104, 0.8767, 0.2502], ["C", "2i", 0.0384, 0.8344, 0.9019], ["C", "2i", 0.1476, 0.9656, 0.1977], ["C", "2i", 0.156, 0.0653, 0.7777], ["C", "2i", 0.1806, 0.9189, 0.856], ["C", "2i", 0.1905, 0.6432, 0.632], ["C", "2i", 0.2146, 0.7674, 0.5334], ["C", "2i", 0.3135, 0.437, 0.7928], ["C", "2i", 0.3351, 0.5657, 0.6833], ["C", "2i", 0.3487, 0.8598, 0.8991], ["C", "2i", 0.382, 0.8153, 0.4848], ["C", "2i", 0.4775, 0.2646, 0.4623], ["C", "2i", 0.5036, 0.6121, 0.6358], ["O", "2i", 0.1557, 0.4208, 0.8606], ["O", "2i", 0.2062, 0.4786, 0.1309], ["O", "2i", 0.3763, 0.7168, 0.9572], ["O", "2i", 0.4571, 0.9602, 0.8795], ["O", "2i", 0.4595, 0.3491, 0.8154], ["F", "2i", 0.3129, 0.2212, 0.5094]], "relaxed_in": "r²SCAN+rVV10", "starting_structure": "a measured one from the Crystallography Open Database"}, "values": {"gap_slope_with_pressure_meV_per_GPa": -132, "gap_slope_with_log_volume_eV": 1.74, "least_direct_gap_slope_with_log_volume_eV": 1.69, "hydrostatic_bulk_modulus_GPa": 13.2}, "ground_state": {"method": "r²SCAN+rVV10", "program": "dft", "energy_above_hull_meV_per_atom": 209, "band_gap_eV": 3.49, "magnetic_order": "none"}, "notes_on_the_results": {"notes": ["With 2% less and more volume (steps of 0.02 in ln V), and the shape and atoms relaxed, the pressure changes by +0.29 and −0.24 GPa, which is a bulk modulus of 13.2 GPa. Each 1% of volume changes a by 0.12%, b by 0.15% and c by 0.79%, and the angles too.", "The r²SCAN+rVV10 gap changes by −35 meV when squeezed and by +34 meV when stretched, so dE/d ln V is 1.74 eV and dE/dP is −132.0 meV per GPa.", "The least direct gap changes by −36 meV when squeezed and by +31 meV when stretched, so its dE/d ln V is 1.69 eV and its dE/dP is −128.1 meV per GPa.", "The remaining notes are on the crystal's structure and ground state.", "Its volume ends 7% smaller than in the measured structure from which it began. The calculation leaves out thermal and zero-point expansion."]}, "run_times": {"this_property": ["r²SCAN+rVV10 relaxation in a fixed cell, 11 runs (62 atoms, 75 k-points): from 31 s (1 step) to 5.4 min (9 steps) on 16 vCPUs, summing to 24 min.", "r²SCAN+rVV10 single point with band energies, 3 runs (62 atoms, 18 k-points): from 13 s (bands at 22 k-points) to 18 s (bands at 38 k-points) on 16 vCPUs (AMD EPYC), summing to 46 s.", "Together these used 6.7 vCPU-hours."]}}